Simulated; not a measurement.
{"formula": "Cs2PuCl4F2", "space_group": "C2/m", "property": "magnetic ground state among collinear orders", "method": {"name": "r²SCAN+U (U = 1 eV on Pu)", "program": "dft", "known_error": "Our tests don't give its error for the magnetic order of a compound of Np or Pu, and it can choose the wrong order, or give one to a crystal that really has none."}, "notes": ["The moments are spins alone, and a site's is that within a sphere whose radius is about 0.4 of its atom's shortest bond.", "The values with spin–orbit coupling rest on a further run, with no atom moved and the spins started along c. All the others leave it out. A small change in an actinide's spin doesn't show that the coupling matters little.", "The moments on plutonium are the spins alone, without the orbital moment, which opposes the spin and is usually as large or larger. The real moments on plutonium, and their order, may be quite different, or they may vanish.", "With spin–orbit coupling a gap in r²SCAN+U is usually too narrow, so it needn't be nearer the real one than the gap without."], "caution": "Some of these results are doubtful; see the notes after them.", "values": {"magnetic_order": "ferromagnetic", "kind_of_order_is_decided_in_this_method": false, "net_moment_μB_per_formula_unit": 4.0, "magnetisation_T": 0.17, "site_moments_μB": {"Pu": 3.47}, "with_spin_orbit": {"sizes_of_spin_moments_μB": {"Pu": 3.31}, "net_spin_moment_μB_per_formula_unit": 3.86}, "without_it_on_the_same_k_points": {"sizes_of_spin_moments_μB": {"Pu": 3.47}, "net_spin_moment_μB_per_formula_unit": 4.0}}, "structure": {"cell": {"a": 12.047, "b": 7.739, "c": 5.885, "beta": 99.99}, "sites": [["Cs", "4i", 0.3332, 0, 0.6755], ["Pu", "2a", 0, 0, 0], ["Cl", "8j", 0.0976, 0.251, 0.8015], ["F", "4i", 0.1379, 0, 0.2711]], "relaxed_in": "r²SCAN+U (U = 1 eV on Pu)", "starting_structure": "a calculated one, made by putting other elements into a structure from the Materials Project or the Crystallography Open Database and relaxing it with the learned potential PET-OMat"}, "ground_state": {"method": "r²SCAN+U", "program": "dft", "energy_above_hull_meV_per_atom": 28}, "notes_on_the_results": {"notes": ["The lowest orders that were compared lie within 1 meV per magnetic atom of each other, so in this method the crystal would order only below about 10 K, if at all, unless other pairs of spins couple more strongly.", "The magnetic order is undecided, since the lowest states are too close to rank with confidence. One of them has opposed spins and no net moment, and the values are for another.", "This is the lowest state found from six collinear starts. With the full k-points, and relaxed only where that promised a gain, the best other state, in which the share of Pu–Pu pairs that are opposed is all at 5.89 Å and none at 7.16 Å, lies within 0.1 meV per Pu of it.", "The electrons with a U may settle in several states, and this is the lowest that a search found in this cell."]}}